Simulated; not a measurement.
{"series": "Short-range repulsion between Mn and another atom", "what_changes": "the other atom's element", "about": "These values are gathered from the members' own records, and the series may have further members that aren't given here. A pair of members is compared in the methods that have both. The methods disagree on it if two put it in opposite orders, each by more than any stated margin, and it's otherwise too close to tell if one is within that margin. Signs are counted likewise. A percentage is null where the mean size is within the margin. Agreement between methods doesn't show that they're right.", "quantities": [{"quantity": "the closest approach at 10 eV, in Å", "methods_and_checks": [{"for": ["H", "He", "Li", "Be", "B", "C", "N", "O", "F", "Ne", "Na", "Mg", "Al", "Si", "P", "S", "Cl", "Ar", "K", "Ca", "Sc", "Ti", "V", "Cr", "Mn", "Fe", "Co", "Ni", "Cu", "Zn", "Ga", "Ge", "As", "Se", "Br", "Kr", "Rb", "Sr", "Y", "Zr", "Nb", "Mo", "Ru", "Rh", "Pd", "Ag", "Cd", "In", "Sn", "Sb", "Te", "I", "Xe", "Cs", "Ba", "La", "Lu", "Hf", "Ta", "W", "Re", "Os", "Ir", "Pt", "Au", "Hg", "Tl", "Pb", "Bi"], "about": "All-electron calculations in PySCF, spin-unrestricted, with scalar relativity (spin-free X2C), Gaussian nuclei, density fitting and no spin–orbit coupling. The basis is Dyall's uncontracted all-electron triple-zeta one, to which we added even-tempered diffuse functions, and d and f functions in its gaps. It has no counterpoise correction. Of the functionals, r²SCAN is the main one, and only ωB97M-V has a term for dispersion. At each distance r²SCAN searched the spins and the numbers of filled σ, π, δ and φ orbitals, in the like double-zeta basis, with real orbitals and the symmetry C2v. It moved one electron at a time, tried the neighbouring distances' configurations and orbitals, and tried opposite spins on the two atoms. The other methods ranked up to twelve of its configurations within 2 eV of its lowest, in that basis. Its own lowest few and each of theirs were then run in the triple-zeta basis, where each method gives its lowest. They all start from r²SCAN's orbitals, so they can miss a state that it puts higher or lacks, as where Hartree–Fock would part the two spins further, or slide into another of the same symmetry. No solution's stability was tested, so one may be a saddle point, and too high. For each free atom, up to eight within 2 eV were run in every method. A d-block atom was also run from every high-spin filling of its s and d orbitals, and of their hybrids. Under about 100 eV, Hartree–Fock then made a like search of its own for the pair, and gives the lower of its two results. MP2 and CCSD(T) weren't run on that search's states. The turning point of a head-on collision with that energy in the centre-of-mass frame, by interpolating each method's energies. MP2 and CCSD(T) freeze the inner shells of heavy pairs. Hartree–Fock has no correlation, so it's also tallied apart. Pairs of noble gases missed our check against 26 curves of 14 pairs, which were fitted to the scattering of fast beams between 1954 and 1974, and mostly come from one review (Leonas, Sov. Phys. Usp. 15, 266 (1973)). At the middles of those curves, from 0.4 to 78 eV, r²SCAN's closest approach is off by a mean 5.4% (the mark was 5%, the signed mean is +3.7% and the worst 13%), CCSD(T)'s by 5.4% and the ZBL formula's by 9.7%. In its changes between pairs, of a mean 0.61 Å, r²SCAN is off by 21% (the mark was a third), with the right sign in 219 of the 222 over 0.1 Å. Other pairs are unchecked."}, {"for": ["Tc"], "about": "All-electron calculations in PySCF, spin-unrestricted, with scalar relativity (spin-free X2C), Gaussian nuclei, density fitting and no spin–orbit coupling. The basis is Dyall's uncontracted all-electron triple-zeta one, to which we added even-tempered diffuse functions, and d and f functions in its gaps. It has no counterpoise correction. Of the functionals, r²SCAN is the main one, and only ωB97M-V has a term for dispersion. At each distance r²SCAN searched the spins and the numbers of filled σ, π, δ and φ orbitals, in the like double-zeta basis, with real orbitals and the symmetry C2v. It moved one electron at a time, tried the neighbouring distances' configurations and orbitals, and tried opposite spins on the two atoms. The other methods ranked up to twelve of its configurations within 2 eV of its lowest, in that basis. Its own lowest few and each of theirs were then run in the triple-zeta basis, where each method gives its lowest. They all start from r²SCAN's orbitals, so they can miss a state that it puts higher or lacks, as where Hartree–Fock would part the two spins further, or slide into another of the same symmetry. No solution's stability was tested, so one may be a saddle point, and too high. For each free atom, up to eight within 2 eV were run in every method. A d-block atom was also run from every high-spin filling of its s and d orbitals, and of their hybrids. Under about 100 eV, Hartree–Fock then made a like search of its own for the pair, and gives the lower of its two results. MP2 and CCSD(T) weren't run on that search's states. Since r²SCAN doesn't keep Tc's d⁵s², every method, with MP2 and CCSD(T), was also run under about 15 eV from the free atoms' Hartree–Fock orbitals, with Tc in that state and any spins opposed, and gives its lowest result. The turning point of a head-on collision with that energy in the centre-of-mass frame, by interpolating each method's energies. MP2 and CCSD(T) freeze the inner shells of heavy pairs. Hartree–Fock has no correlation, so it's also tallied apart. Pairs of noble gases missed our check against 26 curves of 14 pairs, which were fitted to the scattering of fast beams between 1954 and 1974, and mostly come from one review (Leonas, Sov. Phys. Usp. 15, 266 (1973)). At the middles of those curves, from 0.4 to 78 eV, r²SCAN's closest approach is off by a mean 5.4% (the mark was 5%, the signed mean is +3.7% and the worst 13%), CCSD(T)'s by 5.4% and the ZBL formula's by 9.7%. In its changes between pairs, of a mean 0.61 Å, r²SCAN is off by 21% (the mark was a third), with the right sign in 219 of the 222 over 0.1 Å. Other pairs are unchecked."}], "members": [{"member": "H", "r²SCAN": 0.83, "LDA": 0.817, "PBE0": 0.833, "ωB97M-V": 0.833, "Hartree–Fock": 0.886, "MP2": 0.836, "CCSD(T)": 0.84}, {"member": "He", "r²SCAN": 1.05, "LDA": 1.013, "PBE0": 1.052, "ωB97M-V": 1.054, "Hartree–Fock": 1.107, "MP2": 1.065, "CCSD(T)": 1.071}, {"member": "Li", "r²SCAN": 1.118, "LDA": 1.063, "PBE0": 1.127, "ωB97M-V": 1.123, "Hartree–Fock": 1.239, "MP2": 1.129, "CCSD(T)": 1.141}, {"member": "Be", "r²SCAN": 1.125, "LDA": 1.086, "PBE0": 1.139, "ωB97M-V": 1.15, "Hartree–Fock": 1.268, "MP2": 1.17, "CCSD(T)": 1.168}, {"member": "B", "r²SCAN": 1.08, "LDA": 1.045, "PBE0": 1.086, "ωB97M-V": 1.089, "Hartree–Fock": 1.218, "MP2": 1.078, "CCSD(T)": 1.103}, {"member": "C", "r²SCAN": 1.043, "LDA": 1.014, "PBE0": 1.045, "ωB97M-V": 1.05, "Hartree–Fock": 1.151, "MP2": 1.038, "CCSD(T)": 1.059}, {"member": "N", "r²SCAN": 1.057, "LDA": 1.027, "PBE0": 1.062, "ωB97M-V": 1.066, "Hartree–Fock": 1.202, "MP2": 1.056, "CCSD(T)": 1.076}, {"member": "O", "r²SCAN": 1.094, "LDA": 1.058, "PBE0": 1.1, "ωB97M-V": 1.102, "Hartree–Fock": 1.185, "MP2": 1.092, "CCSD(T)": 1.108}, {"member": "F", "r²SCAN": 1.165, "LDA": 1.14, "PBE0": 1.17, "ωB97M-V": 1.173, "Hartree–Fock": 1.226, "MP2": 1.174, "CCSD(T)": 1.179}, {"member": "Ne", "r²SCAN": 1.348, "LDA": 1.322, "PBE0": 1.354, "ωB97M-V": 1.358, "Hartree–Fock": 1.378, "MP2": 1.363, "CCSD(T)": 1.361}, {"member": "Na", "r²SCAN": 1.424, "LDA": 1.39, "PBE0": 1.432, "ωB97M-V": 1.436, "Hartree–Fock": 1.495, "MP2": 1.449, "CCSD(T)": 1.451}, {"member": "Mg", "r²SCAN": 1.456, "LDA": 1.42, "PBE0": 1.478, "ωB97M-V": 1.492, "Hartree–Fock": 1.579, "MP2": 1.508, "CCSD(T)": 1.508}, {"member": "Al", "r²SCAN": 1.404, "LDA": 1.376, "PBE0": 1.422, "ωB97M-V": 1.432, "Hartree–Fock": 1.53, "MP2": 1.422, "CCSD(T)": 1.443}, {"member": "Si", "r²SCAN": 1.382, "LDA": 1.338, "PBE0": 1.393, "ωB97M-V": 1.397, "Hartree–Fock": 1.518, "MP2": 1.387, "CCSD(T)": 1.408}, {"member": "P", "r²SCAN": 1.376, "LDA": 1.331, "PBE0": 1.384, "ωB97M-V": 1.384, "Hartree–Fock": 1.525, "MP2": 1.379, "CCSD(T)": 1.395}, {"member": "S", "r²SCAN": 1.357, "LDA": 1.325, "PBE0": 1.368, "ωB97M-V": 1.375, "Hartree–Fock": 1.468, "MP2": 1.363, "CCSD(T)": 1.381}, {"member": "Cl", "r²SCAN": 1.384, "LDA": 1.349, "PBE0": 1.391, "ωB97M-V": 1.396, "Hartree–Fock": 1.481, "MP2": 1.386, "CCSD(T)": 1.403}, {"member": "Ar", "r²SCAN": 1.528, "LDA": 1.477, "PBE0": 1.537, "ωB97M-V": 1.546, "Hartree–Fock": 1.618, "MP2": 1.544, "CCSD(T)": 1.554}, {"member": "K", "r²SCAN": 1.503, "LDA": 1.436, "PBE0": 1.519, "ωB97M-V": 1.527, "Hartree–Fock": 1.691, "MP2": 1.515, "CCSD(T)": 1.549}, {"member": "Ca", "r²SCAN": 1.409, "LDA": 1.354, "PBE0": 1.434, "ωB97M-V": 1.452, "Hartree–Fock": 1.68, "MP2": 1.393, "CCSD(T)": 1.471}, {"member": "Sc", "r²SCAN": 1.302, "LDA": 1.25, "PBE0": 1.322, "ωB97M-V": 1.336, "Hartree–Fock": 1.557, "MP2": 1.232, "CCSD(T)": 1.338}, {"member": "Ti", "r²SCAN": 1.238, "LDA": 1.193, "PBE0": 1.253, "ωB97M-V": 1.266, "Hartree–Fock": 1.527, "MP2": 1.172, "CCSD(T)": 1.258}, {"member": "V", "r²SCAN": 1.216, "LDA": 1.173, "PBE0": 1.234, "ωB97M-V": 1.24, "Hartree–Fock": 1.498, "MP2": 1.141, "CCSD(T)": 1.227}, {"member": "Cr", "r²SCAN": 1.253, "LDA": 1.201, "PBE0": 1.278, "ωB97M-V": 1.282, "Hartree–Fock": 1.529, "MP2": 1.14, "CCSD(T)": 1.268}, {"member": "Mn", "r²SCAN": 1.271, "LDA": 1.214, "PBE0": 1.305, "ωB97M-V": 1.322, "Hartree–Fock": 1.62, "MP2": 1.16, "CCSD(T)": 1.304}, {"member": "Fe", "r²SCAN": 1.282, "LDA": 1.224, "PBE0": 1.317, "ωB97M-V": 1.331, "Hartree–Fock": 1.603, "MP2": 1.198, "CCSD(T)": 1.321}, {"member": "Co", "r²SCAN": 1.318, "LDA": 1.257, "PBE0": 1.351, "ωB97M-V": 1.367, "Hartree–Fock": 1.581, "MP2": 1.233, "CCSD(T)": 1.353}, {"member": "Ni", "r²SCAN": 1.351, "LDA": 1.311, "PBE0": 1.38, "ωB97M-V": 1.394, "Hartree–Fock": 1.564, "MP2": 1.326, "CCSD(T)": 1.387}, {"member": "Cu", "r²SCAN": 1.423, "LDA": 1.401, "PBE0": 1.446, "ωB97M-V": 1.456, "Hartree–Fock": 1.523, "MP2": 1.452, "CCSD(T)": 1.454}, {"member": "Zn", "r²SCAN": 1.52, "LDA": 1.488, "PBE0": 1.543, "ωB97M-V": 1.558, "Hartree–Fock": 1.61, "MP2": 1.563, "CCSD(T)": 1.565}, {"member": "Ga", "r²SCAN": 1.485, "LDA": 1.458, "PBE0": 1.507, "ωB97M-V": 1.52, "Hartree–Fock": 1.592, "MP2": 1.536, "CCSD(T)": 1.523}, {"member": "Ge", "r²SCAN": 1.481, "LDA": 1.441, "PBE0": 1.497, "ωB97M-V": 1.505, "Hartree–Fock": 1.595, "MP2": 1.531, "CCSD(T)": 1.512}, {"member": "As", "r²SCAN": 1.486, "LDA": 1.441, "PBE0": 1.498, "ωB97M-V": 1.502, "Hartree–Fock": 1.613, "MP2": 1.521, "CCSD(T)": 1.517}, {"member": "Se", "r²SCAN": 1.472, "LDA": 1.442, "PBE0": 1.484, "ωB97M-V": 1.495, "Hartree–Fock": 1.571, "MP2": 1.489, "CCSD(T)": 1.495}, {"member": "Br", "r²SCAN": 1.499, "LDA": 1.465, "PBE0": 1.505, "ωB97M-V": 1.511, "Hartree–Fock": 1.588, "MP2": 1.5, "CCSD(T)": 1.516}, {"member": "Kr", "r²SCAN": 1.634, "LDA": 1.584, "PBE0": 1.641, "ωB97M-V": 1.65, "Hartree–Fock": 1.723, "MP2": 1.642, "CCSD(T)": 1.656}, {"member": "Rb", "r²SCAN": 1.616, "LDA": 1.551, "PBE0": 1.628, "ωB97M-V": 1.635, "Hartree–Fock": 1.797, "MP2": 1.616, "CCSD(T)": 1.651}, {"member": "Sr", "r²SCAN": 1.544, "LDA": 1.491, "PBE0": 1.564, "ωB97M-V": 1.583, "Hartree–Fock": 1.785, "MP2": 1.52}, {"member": "Y", "r²SCAN": 1.442, "LDA": 1.391, "PBE0": 1.46, "ωB97M-V": 1.475, "Hartree–Fock": 1.666, "MP2": 1.355, "CCSD(T)": 1.473}, {"member": "Zr", "r²SCAN": 1.376, "LDA": 1.33, "PBE0": 1.387, "ωB97M-V": 1.4, "Hartree–Fock": 1.608, "MP2": 1.313, "CCSD(T)": 1.389}, {"member": "Nb", "r²SCAN": 1.351, "LDA": 1.307, "PBE0": 1.364, "ωB97M-V": 1.368, "Hartree–Fock": 1.575, "MP2": 1.281, "CCSD(T)": 1.354}, {"member": "Mo", "r²SCAN": 1.378, "LDA": 1.327, "PBE0": 1.392, "ωB97M-V": 1.397, "Hartree–Fock": 1.637, "MP2": 1.287, "CCSD(T)": 1.382}, {"member": "Tc", "r²SCAN": 1.374, "LDA": 1.326, "PBE0": 1.385, "ωB97M-V": 1.395, "Hartree–Fock": 1.649, "MP2": 1.305, "CCSD(T)": 1.394}, {"member": "Ru", "r²SCAN": 1.393, "LDA": 1.343, "PBE0": 1.406, "ωB97M-V": 1.411, "Hartree–Fock": 1.623, "MP2": 1.35, "CCSD(T)": 1.407}, {"member": "Rh", "r²SCAN": 1.432, "LDA": 1.381, "PBE0": 1.45, "ωB97M-V": 1.458, "Hartree–Fock": 1.607, "MP2": 1.382, "CCSD(T)": 1.45}, {"member": "Pd", "r²SCAN": 1.495, "LDA": 1.467, "PBE0": 1.52, "ωB97M-V": 1.538, "Hartree–Fock": 1.605, "MP2": 1.526, "CCSD(T)": 1.525}, {"member": "Ag", "r²SCAN": 1.584, "LDA": 1.557, "PBE0": 1.601, "ωB97M-V": 1.613, "Hartree–Fock": 1.663, "MP2": 1.599, "CCSD(T)": 1.606}, {"member": "Cd", "r²SCAN": 1.671, "LDA": 1.645, "PBE0": 1.69, "ωB97M-V": 1.706, "Hartree–Fock": 1.74, "MP2": 1.707, "CCSD(T)": 1.713}, {"member": "In", "r²SCAN": 1.644, "LDA": 1.614, "PBE0": 1.664, "ωB97M-V": 1.678, "Hartree–Fock": 1.737, "MP2": 1.691, "CCSD(T)": 1.679}, {"member": "Sn", "r²SCAN": 1.638, "LDA": 1.598, "PBE0": 1.653, "ωB97M-V": 1.662, "Hartree–Fock": 1.736, "MP2": 1.683, "CCSD(T)": 1.667}, {"member": "Sb", "r²SCAN": 1.645, "LDA": 1.598, "PBE0": 1.658, "ωB97M-V": 1.666, "Hartree–Fock": 1.756, "MP2": 1.682, "CCSD(T)": 1.676}, {"member": "Te", "r²SCAN": 1.623, "LDA": 1.59, "PBE0": 1.634, "ωB97M-V": 1.646, "Hartree–Fock": 1.718, "MP2": 1.64, "CCSD(T)": 1.644}, {"member": "I", "r²SCAN": 1.637, "LDA": 1.601, "PBE0": 1.643, "ωB97M-V": 1.65, "Hartree–Fock": 1.729, "MP2": 1.67, "CCSD(T)": 1.666}, {"member": "Xe", "r²SCAN": 1.75, "LDA": 1.695, "PBE0": 1.758, "ωB97M-V": 1.769, "Hartree–Fock": 1.859, "MP2": 1.748, "CCSD(T)": 1.774}, {"member": "Cs", "r²SCAN": 1.7, "LDA": 1.636, "PBE0": 1.715, "ωB97M-V": 1.722, "Hartree–Fock": 1.903, "MP2": 1.68, "CCSD(T)": 1.741}, {"member": "Ba", "r²SCAN": 1.599, "LDA": 1.55, "PBE0": 1.626, "ωB97M-V": 1.641, "Hartree–Fock": 1.844, "MP2": 1.561, "CCSD(T)": 1.652}, {"member": "La", "r²SCAN": 1.485, "LDA": 1.434, "PBE0": 1.507, "ωB97M-V": 1.513, "Hartree–Fock": 1.752, "MP2": 1.424, "CCSD(T)": 1.523}, {"member": "Lu", "r²SCAN": 1.468, "LDA": 1.42, "PBE0": 1.496, "ωB97M-V": 1.514, "Hartree–Fock": 1.681, "MP2": 1.403, "CCSD(T)": 1.517}, {"member": "Hf", "r²SCAN": 1.42, "LDA": 1.375, "PBE0": 1.442, "ωB97M-V": 1.457, "Hartree–Fock": 1.65, "MP2": 1.359, "CCSD(T)": 1.443}, {"member": "Ta", "r²SCAN": 1.391, "LDA": 1.349, "PBE0": 1.408, "ωB97M-V": 1.421, "Hartree–Fock": 1.607, "MP2": 1.315, "CCSD(T)": 1.401}, {"member": "W", "r²SCAN": 1.411, "LDA": 1.362, "PBE0": 1.432, "ωB97M-V": 1.436, "Hartree–Fock": 1.653, "MP2": 1.316, "CCSD(T)": 1.416}, {"member": "Re", "r²SCAN": 1.428, "LDA": 1.382, "PBE0": 1.45, "ωB97M-V": 1.467, "Hartree–Fock": 1.696, "MP2": 1.379, "CCSD(T)": 1.465}, {"member": "Os", "r²SCAN": 1.43, "LDA": 1.387, "PBE0": 1.448, "ωB97M-V": 1.463, "Hartree–Fock": 1.671, "MP2": 1.413, "CCSD(T)": 1.465}, {"member": "Ir", "r²SCAN": 1.462, "LDA": 1.416, "PBE0": 1.479, "ωB97M-V": 1.491, "Hartree–Fock": 1.649, "MP2": 1.448, "CCSD(T)": 1.494}, {"member": "Pt", "r²SCAN": 1.508, "LDA": 1.477, "PBE0": 1.529, "ωB97M-V": 1.544, "Hartree–Fock": 1.641, "MP2": 1.526, "CCSD(T)": 1.543}, {"member": "Au", "r²SCAN": 1.596, "LDA": 1.571, "PBE0": 1.615, "ωB97M-V": 1.63, "Hartree–Fock": 1.681, "MP2": 1.622, "CCSD(T)": 1.629}, {"member": "Hg", "r²SCAN": 1.713, "LDA": 1.686, "PBE0": 1.732, "ωB97M-V": 1.74, "Hartree–Fock": 1.775, "MP2": 1.745, "CCSD(T)": 1.748}, {"member": "Tl", "r²SCAN": 1.698, "LDA": 1.667, "PBE0": 1.717, "ωB97M-V": 1.732, "Hartree–Fock": 1.774, "MP2": 1.745, "CCSD(T)": 1.738}, {"member": "Pb", "r²SCAN": 1.694, "LDA": 1.653, "PBE0": 1.708, "ωB97M-V": 1.717, "Hartree–Fock": 1.782, "MP2": 1.734, "CCSD(T)": 1.721}, {"member": "Bi", "r²SCAN": 1.705, "LDA": 1.659, "PBE0": 1.717, "ωB97M-V": 1.727, "Hartree–Fock": 1.811, "MP2": 1.723, "CCSD(T)": 1.729}], "agreement": {"margin": 0.005, "all methods but Hartree–Fock": {"on_each_member's_sign": {"agree": 70, "disagree": 0}, "on_each_pair's_order": {"agree": 2192, "disagree": 136, "too_close_to_tell": 87}}, "all methods": {"on_each_member's_sign": {"agree": 70, "disagree": 0}, "on_each_pair's_order": {"agree": 1860, "disagree": 458, "too_close_to_tell": 97}}, "LDA against r²SCAN": {"on_each_member's_sign": {"agree": 70, "disagree": 0}, "on_each_pair's_order": {"agree": 2327, "disagree": 18, "too_close_to_tell": 70}, "mean_difference": -0.0415, "mean_absolute_difference_as_percent_of_the_mean_size": 2.9, "mean_absolute_difference_in_changes_between_members_as_percent_of_their_mean_size": 6.2}, "PBE0 against r²SCAN": {"on_each_member's_sign": {"agree": 70, "disagree": 0}, "on_each_pair's_order": {"agree": 2352, "disagree": 2, "too_close_to_tell": 61}, "mean_difference": 0.0157, "mean_absolute_difference_as_percent_of_the_mean_size": 1.1, "mean_absolute_difference_in_changes_between_members_as_percent_of_their_mean_size": 4.1}, "ωB97M-V against r²SCAN": {"on_each_member's_sign": {"agree": 70, "disagree": 0}, "on_each_pair's_order": {"agree": 2332, "disagree": 10, "too_close_to_tell": 73}, "mean_difference": 0.0253, "mean_absolute_difference_as_percent_of_the_mean_size": 1.8, "mean_absolute_difference_in_changes_between_members_as_percent_of_their_mean_size": 6.5}, "MP2 against r²SCAN": {"on_each_member's_sign": {"agree": 70, "disagree": 0}, "on_each_pair's_order": {"agree": 2238, "disagree": 102, "too_close_to_tell": 75}, "mean_difference": -0.0105, "mean_absolute_difference_as_percent_of_the_mean_size": 2.6, "mean_absolute_difference_in_changes_between_members_as_percent_of_their_mean_size": 24.4}, "CCSD(T) against r²SCAN": {"on_each_member's_sign": {"agree": 69, "disagree": 0}, "on_each_pair's_order": {"agree": 2263, "disagree": 17, "too_close_to_tell": 66}, "mean_difference": 0.0278, "mean_absolute_difference_as_percent_of_the_mean_size": 2.0, "mean_absolute_difference_in_changes_between_members_as_percent_of_their_mean_size": 6.5}, "Hartree–Fock against r²SCAN": {"on_each_member's_sign": {"agree": 70, "disagree": 0}, "on_each_pair's_order": {"agree": 1993, "disagree": 328, "too_close_to_tell": 94}, "mean_difference": 0.159, "mean_absolute_difference_as_percent_of_the_mean_size": 11.2, "mean_absolute_difference_in_changes_between_members_as_percent_of_their_mean_size": 42.1}}}, {"quantity": "the closest approach at 100 eV, in Å", "methods_and_checks": [{"for": ["H", "He", "Li", "Be", "B", "C", "N", "O", "F", "Ne", "Na", "Mg", "Al", "Si", "P", "S", "Cl", "Ar", "K", "Ca", "Sc", "Ti", "V", "Cr", "Mn", "Fe", "Co", "Ni", "Cu", "Zn", "Ga", "Ge", "As", "Se", "Br", "Kr", "Rb", "Sr", "Y", "Zr", "Nb", "Mo", "Ru", "Rh", "Pd", "Ag", "Cd", "In", "Sn", "Sb", "Te", "I", "Xe", "Cs", "Ba", "La", "Lu", "Hf", "Ta", "W", "Re", "Os", "Ir", "Pt", "Au", "Hg", "Tl", "Pb", "Bi"], "about": "All-electron calculations in PySCF, spin-unrestricted, with scalar relativity (spin-free X2C), Gaussian nuclei, density fitting and no spin–orbit coupling. The basis is Dyall's uncontracted all-electron triple-zeta one, to which we added even-tempered diffuse functions, and d and f functions in its gaps. It has no counterpoise correction. Of the functionals, r²SCAN is the main one, and only ωB97M-V has a term for dispersion. At each distance r²SCAN searched the spins and the numbers of filled σ, π, δ and φ orbitals, in the like double-zeta basis, with real orbitals and the symmetry C2v. It moved one electron at a time, tried the neighbouring distances' configurations and orbitals, and tried opposite spins on the two atoms. The other methods ranked up to twelve of its configurations within 2 eV of its lowest, in that basis. Its own lowest few and each of theirs were then run in the triple-zeta basis, where each method gives its lowest. They all start from r²SCAN's orbitals, so they can miss a state that it puts higher or lacks, as where Hartree–Fock would part the two spins further, or slide into another of the same symmetry. No solution's stability was tested, so one may be a saddle point, and too high. For each free atom, up to eight within 2 eV were run in every method. A d-block atom was also run from every high-spin filling of its s and d orbitals, and of their hybrids. Under about 100 eV, Hartree–Fock then made a like search of its own for the pair, and gives the lower of its two results. MP2 and CCSD(T) weren't run on that search's states. The turning point of a head-on collision with that energy in the centre-of-mass frame, by interpolating each method's energies. MP2 and CCSD(T) freeze the inner shells of heavy pairs. Hartree–Fock has no correlation, so it's also tallied apart. Pairs of noble gases missed our check against 26 curves of 14 pairs, which were fitted to the scattering of fast beams between 1954 and 1974, and mostly come from one review (Leonas, Sov. Phys. Usp. 15, 266 (1973)). At the middles of those curves, from 0.4 to 78 eV, r²SCAN's closest approach is off by a mean 5.4% (the mark was 5%, the signed mean is +3.7% and the worst 13%), CCSD(T)'s by 5.4% and the ZBL formula's by 9.7%. In its changes between pairs, of a mean 0.61 Å, r²SCAN is off by 21% (the mark was a third), with the right sign in 219 of the 222 over 0.1 Å. Other pairs are unchecked."}, {"for": ["Tc"], "about": "All-electron calculations in PySCF, spin-unrestricted, with scalar relativity (spin-free X2C), Gaussian nuclei, density fitting and no spin–orbit coupling. The basis is Dyall's uncontracted all-electron triple-zeta one, to which we added even-tempered diffuse functions, and d and f functions in its gaps. It has no counterpoise correction. Of the functionals, r²SCAN is the main one, and only ωB97M-V has a term for dispersion. At each distance r²SCAN searched the spins and the numbers of filled σ, π, δ and φ orbitals, in the like double-zeta basis, with real orbitals and the symmetry C2v. It moved one electron at a time, tried the neighbouring distances' configurations and orbitals, and tried opposite spins on the two atoms. The other methods ranked up to twelve of its configurations within 2 eV of its lowest, in that basis. Its own lowest few and each of theirs were then run in the triple-zeta basis, where each method gives its lowest. They all start from r²SCAN's orbitals, so they can miss a state that it puts higher or lacks, as where Hartree–Fock would part the two spins further, or slide into another of the same symmetry. No solution's stability was tested, so one may be a saddle point, and too high. For each free atom, up to eight within 2 eV were run in every method. A d-block atom was also run from every high-spin filling of its s and d orbitals, and of their hybrids. Under about 100 eV, Hartree–Fock then made a like search of its own for the pair, and gives the lower of its two results. MP2 and CCSD(T) weren't run on that search's states. Since r²SCAN doesn't keep Tc's d⁵s², every method, with MP2 and CCSD(T), was also run under about 15 eV from the free atoms' Hartree–Fock orbitals, with Tc in that state and any spins opposed, and gives its lowest result. The turning point of a head-on collision with that energy in the centre-of-mass frame, by interpolating each method's energies. MP2 and CCSD(T) freeze the inner shells of heavy pairs. Hartree–Fock has no correlation, so it's also tallied apart. Pairs of noble gases missed our check against 26 curves of 14 pairs, which were fitted to the scattering of fast beams between 1954 and 1974, and mostly come from one review (Leonas, Sov. Phys. Usp. 15, 266 (1973)). At the middles of those curves, from 0.4 to 78 eV, r²SCAN's closest approach is off by a mean 5.4% (the mark was 5%, the signed mean is +3.7% and the worst 13%), CCSD(T)'s by 5.4% and the ZBL formula's by 9.7%. In its changes between pairs, of a mean 0.61 Å, r²SCAN is off by 21% (the mark was a third), with the right sign in 219 of the 222 over 0.1 Å. Other pairs are unchecked."}], "members": [{"member": "H", "r²SCAN": 0.432, "LDA": 0.431, "PBE0": 0.432, "ωB97M-V": 0.431, "Hartree–Fock": 0.434, "MP2": 0.432, "CCSD(T)": 0.432}, {"member": "He", "r²SCAN": 0.54, "LDA": 0.536, "PBE0": 0.54, "ωB97M-V": 0.54, "Hartree–Fock": 0.547, "MP2": 0.54, "CCSD(T)": 0.541}, {"member": "Li", "r²SCAN": 0.615, "LDA": 0.61, "PBE0": 0.615, "ωB97M-V": 0.616, "Hartree–Fock": 0.627, "MP2": 0.616, "CCSD(T)": 0.618}, {"member": "Be", "r²SCAN": 0.662, "LDA": 0.657, "PBE0": 0.663, "ωB97M-V": 0.664, "Hartree–Fock": 0.673, "MP2": 0.663, "CCSD(T)": 0.666}, {"member": "B", "r²SCAN": 0.683, "LDA": 0.677, "PBE0": 0.684, "ωB97M-V": 0.685, "Hartree–Fock": 0.694, "MP2": 0.683, "CCSD(T)": 0.686}, {"member": "C", "r²SCAN": 0.698, "LDA": 0.691, "PBE0": 0.698, "ωB97M-V": 0.699, "Hartree–Fock": 0.707, "MP2": 0.697, "CCSD(T)": 0.7}, {"member": "N", "r²SCAN": 0.708, "LDA": 0.702, "PBE0": 0.708, "ωB97M-V": 0.709, "Hartree–Fock": 0.718, "MP2": 0.706, "CCSD(T)": 0.71}, {"member": "O", "r²SCAN": 0.721, "LDA": 0.715, "PBE0": 0.721, "ωB97M-V": 0.722, "Hartree–Fock": 0.732, "MP2": 0.72, "CCSD(T)": 0.723}, {"member": "F", "r²SCAN": 0.754, "LDA": 0.747, "PBE0": 0.754, "ωB97M-V": 0.755, "Hartree–Fock": 0.765, "MP2": 0.753, "CCSD(T)": 0.755}, {"member": "Ne", "r²SCAN": 0.818, "LDA": 0.811, "PBE0": 0.818, "ωB97M-V": 0.82, "Hartree–Fock": 0.831, "MP2": 0.82, "CCSD(T)": 0.821}, {"member": "Na", "r²SCAN": 0.861, "LDA": 0.852, "PBE0": 0.861, "ωB97M-V": 0.862, "Hartree–Fock": 0.878, "MP2": 0.862, "CCSD(T)": 0.864}, {"member": "Mg", "r²SCAN": 0.89, "LDA": 0.881, "PBE0": 0.891, "ωB97M-V": 0.892, "Hartree–Fock": 0.904, "MP2": 0.89, "CCSD(T)": 0.893}, {"member": "Al", "r²SCAN": 0.897, "LDA": 0.89, "PBE0": 0.898, "ωB97M-V": 0.899, "Hartree–Fock": 0.911, "MP2": 0.896, "CCSD(T)": 0.9}, {"member": "Si", "r²SCAN": 0.897, "LDA": 0.889, "PBE0": 0.898, "ωB97M-V": 0.898, "Hartree–Fock": 0.911, "MP2": 0.895, "CCSD(T)": 0.899}, {"member": "P", "r²SCAN": 0.897, "LDA": 0.888, "PBE0": 0.898, "ωB97M-V": 0.899, "Hartree–Fock": 0.912, "MP2": 0.894, "CCSD(T)": 0.899}, {"member": "S", "r²SCAN": 0.896, "LDA": 0.888, "PBE0": 0.898, "ωB97M-V": 0.898, "Hartree–Fock": 0.914, "MP2": 0.893, "CCSD(T)": 0.899}, {"member": "Cl", "r²SCAN": 0.902, "LDA": 0.893, "PBE0": 0.903, "ωB97M-V": 0.904, "Hartree–Fock": 0.922, "MP2": 0.898, "CCSD(T)": 0.905}, {"member": "Ar", "r²SCAN": 0.921, "LDA": 0.911, "PBE0": 0.922, "ωB97M-V": 0.924, "Hartree–Fock": 0.943, "MP2": 0.916, "CCSD(T)": 0.924}, {"member": "K", "r²SCAN": 0.919, "LDA": 0.909, "PBE0": 0.92, "ωB97M-V": 0.922, "Hartree–Fock": 0.944, "MP2": 0.915, "CCSD(T)": 0.923}, {"member": "Ca", "r²SCAN": 0.907, "LDA": 0.898, "PBE0": 0.909, "ωB97M-V": 0.911, "Hartree–Fock": 0.931, "MP2": 0.905, "CCSD(T)": 0.913}, {"member": "Sc", "r²SCAN": 0.886, "LDA": 0.878, "PBE0": 0.887, "ωB97M-V": 0.889, "Hartree–Fock": 0.909, "MP2": 0.882, "CCSD(T)": 0.891}, {"member": "Ti", "r²SCAN": 0.875, "LDA": 0.867, "PBE0": 0.875, "ωB97M-V": 0.877, "Hartree–Fock": 0.894, "MP2": 0.87, "CCSD(T)": 0.878}, {"member": "V", "r²SCAN": 0.87, "LDA": 0.862, "PBE0": 0.87, "ωB97M-V": 0.871, "Hartree–Fock": 0.888, "MP2": 0.864, "CCSD(T)": 0.872}, {"member": "Cr", "r²SCAN": 0.876, "LDA": 0.869, "PBE0": 0.877, "ωB97M-V": 0.878, "Hartree–Fock": 0.896, "MP2": 0.87, "CCSD(T)": 0.878}, {"member": "Mn", "r²SCAN": 0.885, "LDA": 0.878, "PBE0": 0.887, "ωB97M-V": 0.889, "Hartree–Fock": 0.908, "MP2": 0.879, "CCSD(T)": 0.889}, {"member": "Fe", "r²SCAN": 0.891, "LDA": 0.885, "PBE0": 0.893, "ωB97M-V": 0.895, "Hartree–Fock": 0.912, "MP2": 0.887, "CCSD(T)": 0.895}, {"member": "Co", "r²SCAN": 0.903, "LDA": 0.896, "PBE0": 0.904, "ωB97M-V": 0.906, "Hartree–Fock": 0.922, "MP2": 0.899, "CCSD(T)": 0.906}, {"member": "Ni", "r²SCAN": 0.918, "LDA": 0.912, "PBE0": 0.919, "ωB97M-V": 0.921, "Hartree–Fock": 0.936, "MP2": 0.916, "CCSD(T)": 0.92}, {"member": "Cu", "r²SCAN": 0.942, "LDA": 0.937, "PBE0": 0.944, "ωB97M-V": 0.945, "Hartree–Fock": 0.957, "MP2": 0.943, "CCSD(T)": 0.946}, {"member": "Zn", "r²SCAN": 0.973, "LDA": 0.966, "PBE0": 0.975, "ωB97M-V": 0.976, "Hartree–Fock": 0.991, "MP2": 0.971, "CCSD(T)": 0.978}, {"member": "Ga", "r²SCAN": 0.987, "LDA": 0.979, "PBE0": 0.989, "ωB97M-V": 0.99, "Hartree–Fock": 1.007, "MP2": 0.982, "CCSD(T)": 0.991}, {"member": "Ge", "r²SCAN": 0.997, "LDA": 0.989, "PBE0": 0.999, "ωB97M-V": 1.0, "Hartree–Fock": 1.018, "MP2": 0.999, "CCSD(T)": 1.003}, {"member": "As", "r²SCAN": 1.007, "LDA": 0.999, "PBE0": 1.009, "ωB97M-V": 1.01, "Hartree–Fock": 1.025, "MP2": 1.012, "CCSD(T)": 1.014}, {"member": "Se", "r²SCAN": 1.013, "LDA": 1.005, "PBE0": 1.015, "ωB97M-V": 1.016, "Hartree–Fock": 1.03, "MP2": 1.01, "CCSD(T)": 1.016}, {"member": "Br", "r²SCAN": 1.023, "LDA": 1.014, "PBE0": 1.024, "ωB97M-V": 1.026, "Hartree–Fock": 1.042, "MP2": 1.019, "CCSD(T)": 1.026}, {"member": "Kr", "r²SCAN": 1.04, "LDA": 1.031, "PBE0": 1.041, "ωB97M-V": 1.043, "Hartree–Fock": 1.058, "MP2": 1.039, "CCSD(T)": 1.043}, {"member": "Rb", "r²SCAN": 1.037, "LDA": 1.029, "PBE0": 1.038, "ωB97M-V": 1.04, "Hartree–Fock": 1.058, "MP2": 1.035, "CCSD(T)": 1.041}, {"member": "Sr", "r²SCAN": 1.025, "LDA": 1.018, "PBE0": 1.027, "ωB97M-V": 1.029, "Hartree–Fock": 1.047, "MP2": 1.022, "CCSD(T)": 1.03}, {"member": "Y", "r²SCAN": 1.005, "LDA": 0.997, "PBE0": 1.006, "ωB97M-V": 1.007, "Hartree–Fock": 1.026, "MP2": 0.999, "CCSD(T)": 1.008}, {"member": "Zr", "r²SCAN": 0.993, "LDA": 0.986, "PBE0": 0.993, "ωB97M-V": 0.995, "Hartree–Fock": 1.011, "MP2": 0.988, "CCSD(T)": 0.996}, {"member": "Nb", "r²SCAN": 0.988, "LDA": 0.98, "PBE0": 0.988, "ωB97M-V": 0.988, "Hartree–Fock": 1.004, "MP2": 0.981, "CCSD(T)": 0.988}, {"member": "Mo", "r²SCAN": 0.991, "LDA": 0.983, "PBE0": 0.991, "ωB97M-V": 0.992, "Hartree–Fock": 1.008, "MP2": 0.985, "CCSD(T)": 0.992}, {"member": "Tc", "r²SCAN": 0.995, "LDA": 0.987, "PBE0": 0.995, "ωB97M-V": 0.996, "Hartree–Fock": 1.013, "MP2": 0.99, "CCSD(T)": 0.997}, {"member": "Ru", "r²SCAN": 1.001, "LDA": 0.994, "PBE0": 1.002, "ωB97M-V": 1.003, "Hartree–Fock": 1.017, "MP2": 0.998, "CCSD(T)": 1.003}, {"member": "Rh", "r²SCAN": 1.012, "LDA": 1.005, "PBE0": 1.013, "ωB97M-V": 1.014, "Hartree–Fock": 1.027, "MP2": 1.009, "CCSD(T)": 1.014}, {"member": "Pd", "r²SCAN": 1.03, "LDA": 1.023, "PBE0": 1.031, "ωB97M-V": 1.033, "Hartree–Fock": 1.044, "MP2": 1.028, "CCSD(T)": 1.032}, {"member": "Ag", "r²SCAN": 1.055, "LDA": 1.047, "PBE0": 1.056, "ωB97M-V": 1.058, "Hartree–Fock": 1.072, "MP2": 1.053, "CCSD(T)": 1.058}, {"member": "Cd", "r²SCAN": 1.086, "LDA": 1.078, "PBE0": 1.087, "ωB97M-V": 1.089, "Hartree–Fock": 1.104, "MP2": 1.085, "CCSD(T)": 1.09}, {"member": "In", "r²SCAN": 1.101, "LDA": 1.093, "PBE0": 1.102, "ωB97M-V": 1.105, "Hartree–Fock": 1.119, "MP2": 1.099, "CCSD(T)": 1.105}, {"member": "Sn", "r²SCAN": 1.111, "LDA": 1.102, "PBE0": 1.113, "ωB97M-V": 1.114, "Hartree–Fock": 1.131, "MP2": 1.116, "CCSD(T)": 1.118}, {"member": "Sb", "r²SCAN": 1.117, "LDA": 1.107, "PBE0": 1.119, "ωB97M-V": 1.12, "Hartree–Fock": 1.139, "MP2": 1.117, "CCSD(T)": 1.124}, {"member": "Te", "r²SCAN": 1.118, "LDA": 1.108, "PBE0": 1.119, "ωB97M-V": 1.121, "Hartree–Fock": 1.139, "MP2": 1.115, "CCSD(T)": 1.122}, {"member": "I", "r²SCAN": 1.12, "LDA": 1.11, "PBE0": 1.122, "ωB97M-V": 1.124, "Hartree–Fock": 1.143, "MP2": 1.126, "CCSD(T)": 1.129}, {"member": "Xe", "r²SCAN": 1.127, "LDA": 1.117, "PBE0": 1.129, "ωB97M-V": 1.131, "Hartree–Fock": 1.151, "MP2": 1.128, "CCSD(T)": 1.133}, {"member": "Cs", "r²SCAN": 1.112, "LDA": 1.102, "PBE0": 1.115, "ωB97M-V": 1.116, "Hartree–Fock": 1.141, "MP2": 1.112, "CCSD(T)": 1.119}, {"member": "Ba", "r²SCAN": 1.089, "LDA": 1.081, "PBE0": 1.093, "ωB97M-V": 1.095, "Hartree–Fock": 1.121, "MP2": 1.091, "CCSD(T)": 1.099}, {"member": "La", "r²SCAN": 1.06, "LDA": 1.051, "PBE0": 1.063, "ωB97M-V": 1.065, "Hartree–Fock": 1.093, "MP2": 1.059, "CCSD(T)": 1.069}, {"member": "Lu", "r²SCAN": 1.03, "LDA": 1.024, "PBE0": 1.033, "ωB97M-V": 1.035, "Hartree–Fock": 1.055, "MP2": 1.024, "CCSD(T)": 1.035}, {"member": "Hf", "r²SCAN": 1.03, "LDA": 1.023, "PBE0": 1.032, "ωB97M-V": 1.034, "Hartree–Fock": 1.051, "MP2": 1.025, "CCSD(T)": 1.033}, {"member": "Ta", "r²SCAN": 1.03, "LDA": 1.023, "PBE0": 1.032, "ωB97M-V": 1.033, "Hartree–Fock": 1.049, "MP2": 1.021, "CCSD(T)": 1.031}, {"member": "W", "r²SCAN": 1.036, "LDA": 1.028, "PBE0": 1.037, "ωB97M-V": 1.038, "Hartree–Fock": 1.055, "MP2": 1.027, "CCSD(T)": 1.036}, {"member": "Re", "r²SCAN": 1.043, "LDA": 1.037, "PBE0": 1.045, "ωB97M-V": 1.047, "Hartree–Fock": 1.063}, {"member": "Os", "r²SCAN": 1.05, "LDA": 1.043, "PBE0": 1.051, "ωB97M-V": 1.053, "Hartree–Fock": 1.067, "MP2": 1.052, "CCSD(T)": 1.056}, {"member": "Ir", "r²SCAN": 1.06, "LDA": 1.053, "PBE0": 1.061, "ωB97M-V": 1.063, "Hartree–Fock": 1.076, "MP2": 1.062, "CCSD(T)": 1.066}, {"member": "Pt", "r²SCAN": 1.074, "LDA": 1.068, "PBE0": 1.076, "ωB97M-V": 1.078, "Hartree–Fock": 1.09, "MP2": 1.077, "CCSD(T)": 1.08}, {"member": "Au", "r²SCAN": 1.097, "LDA": 1.09, "PBE0": 1.099, "ωB97M-V": 1.1, "Hartree–Fock": 1.115, "MP2": 1.1, "CCSD(T)": 1.103}, {"member": "Hg", "r²SCAN": 1.128, "LDA": 1.12, "PBE0": 1.129, "ωB97M-V": 1.131, "Hartree–Fock": 1.146, "MP2": 1.131, "CCSD(T)": 1.135}, {"member": "Tl", "r²SCAN": 1.145, "LDA": 1.137, "PBE0": 1.147, "ωB97M-V": 1.149, "Hartree–Fock": 1.163, "MP2": 1.149, "CCSD(T)": 1.152}, {"member": "Pb", "r²SCAN": 1.158, "LDA": 1.148, "PBE0": 1.159, "ωB97M-V": 1.161, "Hartree–Fock": 1.178, "MP2": 1.162, "CCSD(T)": 1.164}, {"member": "Bi", "r²SCAN": 1.166, "LDA": 1.156, "PBE0": 1.167, "ωB97M-V": 1.169, "Hartree–Fock": 1.188, "MP2": 1.168, "CCSD(T)": 1.171}], "agreement": {"margin": 0.005, "all methods but Hartree–Fock": {"on_each_member's_sign": {"agree": 70, "disagree": 0}, "on_each_pair's_order": {"agree": 2322, "disagree": 0, "too_close_to_tell": 93}}, "all methods": {"on_each_member's_sign": {"agree": 70, "disagree": 0}, "on_each_pair's_order": {"agree": 2302, "disagree": 1, "too_close_to_tell": 112}}, "LDA against r²SCAN": {"on_each_member's_sign": {"agree": 70, "disagree": 0}, "on_each_pair's_order": {"agree": 2340, "disagree": 0, "too_close_to_tell": 75}, "mean_difference": -0.00761, "mean_absolute_difference_as_percent_of_the_mean_size": 0.8, "mean_absolute_difference_in_changes_between_members_as_percent_of_their_mean_size": 1.1}, "PBE0 against r²SCAN": {"on_each_member's_sign": {"agree": 70, "disagree": 0}, "on_each_pair's_order": {"agree": 2341, "disagree": 0, "too_close_to_tell": 74}, "mean_difference": 0.00121, "mean_absolute_difference_as_percent_of_the_mean_size": 0.1, "mean_absolute_difference_in_changes_between_members_as_percent_of_their_mean_size": 0.6}, "ωB97M-V against r²SCAN": {"on_each_member's_sign": {"agree": 70, "disagree": 0}, "on_each_pair's_order": {"agree": 2340, "disagree": 0, "too_close_to_tell": 75}, "mean_difference": 0.00263, "mean_absolute_difference_as_percent_of_the_mean_size": 0.3, "mean_absolute_difference_in_changes_between_members_as_percent_of_their_mean_size": 0.8}, "MP2 against r²SCAN": {"on_each_member's_sign": {"agree": 69, "disagree": 0}, "on_each_pair's_order": {"agree": 2262, "disagree": 0, "too_close_to_tell": 84}, "mean_difference": -0.00161, "mean_absolute_difference_as_percent_of_the_mean_size": 0.3, "mean_absolute_difference_in_changes_between_members_as_percent_of_their_mean_size": 2.4}, "CCSD(T) against r²SCAN": {"on_each_member's_sign": {"agree": 69, "disagree": 0}, "on_each_pair's_order": {"agree": 2268, "disagree": 0, "too_close_to_tell": 78}, "mean_difference": 0.00384, "mean_absolute_difference_as_percent_of_the_mean_size": 0.4, "mean_absolute_difference_in_changes_between_members_as_percent_of_their_mean_size": 1.5}, "Hartree–Fock against r²SCAN": {"on_each_member's_sign": {"agree": 70, "disagree": 0}, "on_each_pair's_order": {"agree": 2320, "disagree": 1, "too_close_to_tell": 94}, "mean_difference": 0.0182, "mean_absolute_difference_as_percent_of_the_mean_size": 1.9, "mean_absolute_difference_in_changes_between_members_as_percent_of_their_mean_size": 3.4}}}, {"quantity": "the closest approach at 100 eV less the ZBL formula's, in % of that", "methods_and_checks": [{"for": ["H", "He", "Li", "Be", "B", "C", "N", "O", "F", "Ne", "Na", "Mg", "Al", "Si", "P", "S", "Cl", "Ar", "K", "Ca", "Sc", "Ti", "V", "Cr", "Mn", "Fe", "Co", "Ni", "Cu", "Zn", "Ga", "Ge", "As", "Se", "Br", "Kr", "Rb", "Sr", "Y", "Zr", "Nb", "Mo", "Ru", "Rh", "Pd", "Ag", "Cd", "In", "Sn", "Sb", "Te", "I", "Xe", "Cs", "Ba", "La", "Lu", "Hf", "Ta", "W", "Re", "Os", "Ir", "Pt", "Au", "Hg", "Tl", "Pb", "Bi"], "about": "All-electron calculations in PySCF, spin-unrestricted, with scalar relativity (spin-free X2C), Gaussian nuclei, density fitting and no spin–orbit coupling. The basis is Dyall's uncontracted all-electron triple-zeta one, to which we added even-tempered diffuse functions, and d and f functions in its gaps. It has no counterpoise correction. Of the functionals, r²SCAN is the main one, and only ωB97M-V has a term for dispersion. At each distance r²SCAN searched the spins and the numbers of filled σ, π, δ and φ orbitals, in the like double-zeta basis, with real orbitals and the symmetry C2v. It moved one electron at a time, tried the neighbouring distances' configurations and orbitals, and tried opposite spins on the two atoms. The other methods ranked up to twelve of its configurations within 2 eV of its lowest, in that basis. Its own lowest few and each of theirs were then run in the triple-zeta basis, where each method gives its lowest. They all start from r²SCAN's orbitals, so they can miss a state that it puts higher or lacks, as where Hartree–Fock would part the two spins further, or slide into another of the same symmetry. No solution's stability was tested, so one may be a saddle point, and too high. For each free atom, up to eight within 2 eV were run in every method. A d-block atom was also run from every high-spin filling of its s and d orbitals, and of their hybrids. Under about 100 eV, Hartree–Fock then made a like search of its own for the pair, and gives the lower of its two results. MP2 and CCSD(T) weren't run on that search's states. The turning point of a head-on collision with that energy in the centre-of-mass frame, by interpolating each method's energies. MP2 and CCSD(T) freeze the inner shells of heavy pairs. Hartree–Fock has no correlation, so it's also tallied apart. Pairs of noble gases missed our check against 26 curves of 14 pairs, which were fitted to the scattering of fast beams between 1954 and 1974, and mostly come from one review (Leonas, Sov. Phys. Usp. 15, 266 (1973)). At the middles of those curves, from 0.4 to 78 eV, r²SCAN's closest approach is off by a mean 5.4% (the mark was 5%, the signed mean is +3.7% and the worst 13%), CCSD(T)'s by 5.4% and the ZBL formula's by 9.7%. In its changes between pairs, of a mean 0.61 Å, r²SCAN is off by 21% (the mark was a third), with the right sign in 219 of the 222 over 0.1 Å. Other pairs are unchecked."}, {"for": ["Tc"], "about": "All-electron calculations in PySCF, spin-unrestricted, with scalar relativity (spin-free X2C), Gaussian nuclei, density fitting and no spin–orbit coupling. The basis is Dyall's uncontracted all-electron triple-zeta one, to which we added even-tempered diffuse functions, and d and f functions in its gaps. It has no counterpoise correction. Of the functionals, r²SCAN is the main one, and only ωB97M-V has a term for dispersion. At each distance r²SCAN searched the spins and the numbers of filled σ, π, δ and φ orbitals, in the like double-zeta basis, with real orbitals and the symmetry C2v. It moved one electron at a time, tried the neighbouring distances' configurations and orbitals, and tried opposite spins on the two atoms. The other methods ranked up to twelve of its configurations within 2 eV of its lowest, in that basis. Its own lowest few and each of theirs were then run in the triple-zeta basis, where each method gives its lowest. They all start from r²SCAN's orbitals, so they can miss a state that it puts higher or lacks, as where Hartree–Fock would part the two spins further, or slide into another of the same symmetry. No solution's stability was tested, so one may be a saddle point, and too high. For each free atom, up to eight within 2 eV were run in every method. A d-block atom was also run from every high-spin filling of its s and d orbitals, and of their hybrids. Under about 100 eV, Hartree–Fock then made a like search of its own for the pair, and gives the lower of its two results. MP2 and CCSD(T) weren't run on that search's states. Since r²SCAN doesn't keep Tc's d⁵s², every method, with MP2 and CCSD(T), was also run under about 15 eV from the free atoms' Hartree–Fock orbitals, with Tc in that state and any spins opposed, and gives its lowest result. The turning point of a head-on collision with that energy in the centre-of-mass frame, by interpolating each method's energies. MP2 and CCSD(T) freeze the inner shells of heavy pairs. Hartree–Fock has no correlation, so it's also tallied apart. Pairs of noble gases missed our check against 26 curves of 14 pairs, which were fitted to the scattering of fast beams between 1954 and 1974, and mostly come from one review (Leonas, Sov. Phys. Usp. 15, 266 (1973)). At the middles of those curves, from 0.4 to 78 eV, r²SCAN's closest approach is off by a mean 5.4% (the mark was 5%, the signed mean is +3.7% and the worst 13%), CCSD(T)'s by 5.4% and the ZBL formula's by 9.7%. In its changes between pairs, of a mean 0.61 Å, r²SCAN is off by 21% (the mark was a third), with the right sign in 219 of the 222 over 0.1 Å. Other pairs are unchecked."}], "members": [{"member": "H", "r²SCAN": -5.8, "LDA": -6.0, "PBE0": -5.8, "ωB97M-V": -5.9, "Hartree–Fock": -5.3, "MP2": -5.8, "CCSD(T)": -5.8}, {"member": "He", "r²SCAN": -6.0, "LDA": -6.7, "PBE0": -6.1, "ωB97M-V": -6.0, "Hartree–Fock": -4.8, "MP2": -6.0, "CCSD(T)": -5.9}, {"member": "Li", "r²SCAN": -4.9, "LDA": -5.8, "PBE0": -4.8, "ωB97M-V": -4.7, "Hartree–Fock": -3.0, "MP2": -4.8, "CCSD(T)": -4.5}, {"member": "Be", "r²SCAN": -5.2, "LDA": -6.0, "PBE0": -5.1, "ωB97M-V": -5.0, "Hartree–Fock": -3.7, "MP2": -5.2, "CCSD(T)": -4.7}, {"member": "B", "r²SCAN": -7.7, "LDA": -8.5, "PBE0": -7.6, "ωB97M-V": -7.5, "Hartree–Fock": -6.2, "MP2": -7.7, "CCSD(T)": -7.3}, {"member": "C", "r²SCAN": -9.8, "LDA": -10.6, "PBE0": -9.7, "ωB97M-V": -9.6, "Hartree–Fock": -8.5, "MP2": -9.9, "CCSD(T)": -9.4}, {"member": "N", "r²SCAN": -11.7, "LDA": -12.4, "PBE0": -11.7, "ωB97M-V": -11.6, "Hartree–Fock": -10.4, "MP2": -11.9, "CCSD(T)": -11.4}, {"member": "O", "r²SCAN": -12.7, "LDA": -13.5, "PBE0": -12.7, "ωB97M-V": -12.6, "Hartree–Fock": -11.4, "MP2": -12.9, "CCSD(T)": -12.5}, {"member": "F", "r²SCAN": -11.0, "LDA": -11.8, "PBE0": -11.0, "ωB97M-V": -10.9, "Hartree–Fock": -9.8, "MP2": -11.1, "CCSD(T)": -10.9}, {"member": "Ne", "r²SCAN": -5.6, "LDA": -6.5, "PBE0": -5.6, "ωB97M-V": -5.4, "Hartree–Fock": -4.1, "MP2": -5.4, "CCSD(T)": -5.2}, {"member": "Na", "r²SCAN": -2.6, "LDA": -3.6, "PBE0": -2.6, "ωB97M-V": -2.4, "Hartree–Fock": -0.7, "MP2": -2.5, "CCSD(T)": -2.2}, {"member": "Mg", "r²SCAN": -1.1, "LDA": -2.0, "PBE0": -1.0, "ωB97M-V": -0.9, "Hartree–Fock": 0.5, "MP2": -1.1, "CCSD(T)": -0.7}, {"member": "Al", "r²SCAN": -1.9, "LDA": -2.7, "PBE0": -1.8, "ωB97M-V": -1.6, "Hartree–Fock": -0.3, "MP2": -2.0, "CCSD(T)": -1.5}, {"member": "Si", "r²SCAN": -3.3, "LDA": -4.1, "PBE0": -3.2, "ωB97M-V": -3.1, "Hartree–Fock": -1.8, "MP2": -3.5, "CCSD(T)": -3.0}, {"member": "P", "r²SCAN": -4.5, "LDA": -5.4, "PBE0": -4.4, "ωB97M-V": -4.3, "Hartree–Fock": -2.9, "MP2": -4.8, "CCSD(T)": -4.3}, {"member": "S", "r²SCAN": -5.7, "LDA": -6.6, "PBE0": -5.6, "ωB97M-V": -5.5, "Hartree–Fock": -3.8, "MP2": -6.1, "CCSD(T)": -5.4}, {"member": "Cl", "r²SCAN": -6.2, "LDA": -7.1, "PBE0": -6.1, "ωB97M-V": -5.9, "Hartree–Fock": -4.0, "MP2": -6.6, "CCSD(T)": -5.9}, {"member": "Ar", "r²SCAN": -5.2, "LDA": -6.2, "PBE0": -5.1, "ωB97M-V": -4.9, "Hartree–Fock": -2.9, "MP2": -5.7, "CCSD(T)": -4.8}, {"member": "K", "r²SCAN": -6.3, "LDA": -7.3, "PBE0": -6.1, "ωB97M-V": -6.0, "Hartree–Fock": -3.7, "MP2": -6.7, "CCSD(T)": -5.8}, {"member": "Ca", "r²SCAN": -8.4, "LDA": -9.2, "PBE0": -8.2, "ωB97M-V": -7.9, "Hartree–Fock": -5.9, "MP2": -8.5, "CCSD(T)": -7.7}, {"member": "Sc", "r²SCAN": -11.2, "LDA": -12.0, "PBE0": -11.1, "ωB97M-V": -10.9, "Hartree–Fock": -8.9, "MP2": -11.5, "CCSD(T)": -10.7}, {"member": "Ti", "r²SCAN": -13.0, "LDA": -13.8, "PBE0": -13.0, "ωB97M-V": -12.7, "Hartree–Fock": -11.1, "MP2": -13.4, "CCSD(T)": -12.7}, {"member": "V", "r²SCAN": -14.1, "LDA": -14.9, "PBE0": -14.1, "ωB97M-V": -14.0, "Hartree–Fock": -12.3, "MP2": -14.7, "CCSD(T)": -13.9}, {"member": "Cr", "r²SCAN": -14.1, "LDA": -14.8, "PBE0": -14.0, "ωB97M-V": -13.9, "Hartree–Fock": -12.2, "MP2": -14.7, "CCSD(T)": -13.9}, {"member": "Mn", "r²SCAN": -13.8, "LDA": -14.5, "PBE0": -13.7, "ωB97M-V": -13.5, "Hartree–Fock": -11.6, "MP2": -14.4, "CCSD(T)": -13.4}, {"member": "Fe", "r²SCAN": -13.7, "LDA": -14.4, "PBE0": -13.6, "ωB97M-V": -13.4, "Hartree–Fock": -11.7, "MP2": -14.2, "CCSD(T)": -13.4}, {"member": "Co", "r²SCAN": -13.2, "LDA": -13.8, "PBE0": -13.0, "ωB97M-V": -12.9, "Hartree–Fock": -11.3, "MP2": -13.5, "CCSD(T)": -12.8}, {"member": "Ni", "r²SCAN": -12.2, "LDA": -12.8, "PBE0": -12.1, "ωB97M-V": -12.0, "Hartree–Fock": -10.5, "MP2": -12.4, "CCSD(T)": -12.0}, {"member": "Cu", "r²SCAN": -10.4, "LDA": -10.9, "PBE0": -10.3, "ωB97M-V": -10.1, "Hartree–Fock": -9.0, "MP2": -10.3, "CCSD(T)": -10.1}, {"member": "Zn", "r²SCAN": -7.9, "LDA": -8.6, "PBE0": -7.7, "ωB97M-V": -7.6, "Hartree–Fock": -6.2, "MP2": -8.1, "CCSD(T)": -7.5}, {"member": "Ga", "r²SCAN": -7.1, "LDA": -7.8, "PBE0": -6.8, "ωB97M-V": -6.8, "Hartree–Fock": -5.2, "MP2": -7.5, "CCSD(T)": -6.7}, {"member": "Ge", "r²SCAN": -6.6, "LDA": -7.3, "PBE0": -6.4, "ωB97M-V": -6.3, "Hartree–Fock": -4.6, "MP2": -6.4, "CCSD(T)": -6.0}, {"member": "As", "r²SCAN": -6.0, "LDA": -6.9, "PBE0": -5.9, "ωB97M-V": -5.8, "Hartree–Fock": -4.4, "MP2": -5.6, "CCSD(T)": -5.4}, {"member": "Se", "r²SCAN": -5.9, "LDA": -6.7, "PBE0": -5.8, "ωB97M-V": -5.6, "Hartree–Fock": -4.4, "MP2": -6.2, "CCSD(T)": -5.6}, {"member": "Br", "r²SCAN": -5.5, "LDA": -6.2, "PBE0": -5.3, "ωB97M-V": -5.1, "Hartree–Fock": -3.7, "MP2": -5.8, "CCSD(T)": -5.2}, {"member": "Kr", "r²SCAN": -4.3, "LDA": -5.0, "PBE0": -4.2, "ωB97M-V": -4.0, "Hartree–Fock": -2.5, "MP2": -4.4, "CCSD(T)": -3.9}, {"member": "Rb", "r²SCAN": -4.9, "LDA": -5.6, "PBE0": -4.8, "ωB97M-V": -4.6, "Hartree–Fock": -3.0, "MP2": -5.1, "CCSD(T)": -4.5}, {"member": "Sr", "r²SCAN": -6.4, "LDA": -7.0, "PBE0": -6.2, "ωB97M-V": -6.0, "Hartree–Fock": -4.4, "MP2": -6.6, "CCSD(T)": -5.9}, {"member": "Y", "r²SCAN": -8.5, "LDA": -9.2, "PBE0": -8.4, "ωB97M-V": -8.3, "Hartree–Fock": -6.6, "MP2": -9.0, "CCSD(T)": -8.2}, {"member": "Zr", "r²SCAN": -9.9, "LDA": -10.6, "PBE0": -9.9, "ωB97M-V": -9.7, "Hartree–Fock": -8.3, "MP2": -10.4, "CCSD(T)": -9.7}, {"member": "Nb", "r²SCAN": -10.7, "LDA": -11.4, "PBE0": -10.7, "ωB97M-V": -10.7, "Hartree–Fock": -9.2, "MP2": -11.3, "CCSD(T)": -10.7}, {"member": "Mo", "r²SCAN": -10.7, "LDA": -11.4, "PBE0": -10.7, "ωB97M-V": -10.7, "Hartree–Fock": -9.2, "MP2": -11.2, "CCSD(T)": -10.6}, {"member": "Tc", "r²SCAN": -10.7, "LDA": -11.4, "PBE0": -10.7, "ωB97M-V": -10.5, "Hartree–Fock": -9.1, "MP2": -11.1, "CCSD(T)": -10.5}, {"member": "Ru", "r²SCAN": -10.4, "LDA": -11.1, "PBE0": -10.4, "ωB97M-V": -10.3, "Hartree–Fock": -9.0, "MP2": -10.7, "CCSD(T)": -10.2}, {"member": "Rh", "r²SCAN": -9.7, "LDA": -10.3, "PBE0": -9.6, "ωB97M-V": -9.5, "Hartree–Fock": -8.3, "MP2": -9.9, "CCSD(T)": -9.5}, {"member": "Pd", "r²SCAN": -8.4, "LDA": -9.0, "PBE0": -8.3, "ωB97M-V": -8.1, "Hartree–Fock": -7.1, "MP2": -8.5, "CCSD(T)": -8.1}, {"member": "Ag", "r²SCAN": -6.4, "LDA": -7.1, "PBE0": -6.3, "ωB97M-V": -6.2, "Hartree–Fock": -4.9, "MP2": -6.6, "CCSD(T)": -6.2}, {"member": "Cd", "r²SCAN": -4.0, "LDA": -4.6, "PBE0": -3.9, "ωB97M-V": -3.7, "Hartree–Fock": -2.3, "MP2": -4.0, "CCSD(T)": -3.6}, {"member": "In", "r²SCAN": -2.8, "LDA": -3.6, "PBE0": -2.7, "ωB97M-V": -2.6, "Hartree–Fock": -1.3, "MP2": -3.1, "CCSD(T)": -2.5}, {"member": "Sn", "r²SCAN": -2.2, "LDA": -3.1, "PBE0": -2.1, "ωB97M-V": -1.9, "Hartree–Fock": -0.5, "MP2": -1.8, "CCSD(T)": -1.6}, {"member": "Sb", "r²SCAN": -1.9, "LDA": -2.8, "PBE0": -1.8, "ωB97M-V": -1.7, "Hartree–Fock": 0.0, "MP2": -2.0, "CCSD(T)": -1.4}, {"member": "Te", "r²SCAN": -2.2, "LDA": -3.0, "PBE0": -2.0, "ωB97M-V": -1.9, "Hartree–Fock": -0.3, "MP2": -2.4, "CCSD(T)": -1.8}, {"member": "I", "r²SCAN": -2.2, "LDA": -3.0, "PBE0": -2.0, "ωB97M-V": -1.9, "Hartree–Fock": -0.2, "MP2": -1.7, "CCSD(T)": -1.4}, {"member": "Xe", "r²SCAN": -1.8, "LDA": -2.7, "PBE0": -1.6, "ωB97M-V": -1.5, "Hartree–Fock": 0.2, "MP2": -1.8, "CCSD(T)": -1.3}, {"member": "Cs", "r²SCAN": -3.3, "LDA": -4.2, "PBE0": -3.1, "ωB97M-V": -3.0, "Hartree–Fock": -0.9, "MP2": -3.3, "CCSD(T)": -2.7}, {"member": "Ba", "r²SCAN": -5.5, "LDA": -6.3, "PBE0": -5.3, "ωB97M-V": -5.1, "Hartree–Fock": -2.8, "MP2": -5.4, "CCSD(T)": -4.7}, {"member": "La", "r²SCAN": -8.3, "LDA": -9.1, "PBE0": -8.0, "ωB97M-V": -7.9, "Hartree–Fock": -5.4, "MP2": -8.4, "CCSD(T)": -7.5}, {"member": "Lu", "r²SCAN": -13.2, "LDA": -13.8, "PBE0": -12.9, "ωB97M-V": -12.8, "Hartree–Fock": -11.1, "MP2": -13.7, "CCSD(T)": -12.8}, {"member": "Hf", "r²SCAN": -13.4, "LDA": -13.9, "PBE0": -13.2, "ωB97M-V": -13.0, "Hartree–Fock": -11.6, "MP2": -13.8, "CCSD(T)": -13.1}, {"member": "Ta", "r²SCAN": -13.5, "LDA": -14.1, "PBE0": -13.4, "ωB97M-V": -13.2, "Hartree–Fock": -11.9, "MP2": -14.3, "CCSD(T)": -13.4}, {"member": "W", "r²SCAN": -13.2, "LDA": -13.8, "PBE0": -13.1, "ωB97M-V": -13.0, "Hartree–Fock": -11.5, "MP2": -13.9, "CCSD(T)": -13.2}, {"member": "Re", "r²SCAN": -12.7, "LDA": -13.2, "PBE0": -12.5, "ωB97M-V": -12.4, "Hartree–Fock": -11.0}, {"member": "Os", "r²SCAN": -12.3, "LDA": -12.9, "PBE0": -12.2, "ωB97M-V": -12.0, "Hartree–Fock": -10.8, "MP2": -12.1, "CCSD(T)": -11.7}, {"member": "Ir", "r²SCAN": -11.6, "LDA": -12.2, "PBE0": -11.5, "ωB97M-V": -11.3, "Hartree–Fock": -10.2, "MP2": -11.4, "CCSD(T)": -11.1}, {"member": "Pt", "r²SCAN": -10.5, "LDA": -11.0, "PBE0": -10.4, "ωB97M-V": -10.2, "Hartree–Fock": -9.2, "MP2": -10.3, "CCSD(T)": -10.0}, {"member": "Au", "r²SCAN": -8.7, "LDA": -9.3, "PBE0": -8.6, "ωB97M-V": -8.5, "Hartree–Fock": -7.3, "MP2": -8.5, "CCSD(T)": -8.2}, {"member": "Hg", "r²SCAN": -6.3, "LDA": -7.0, "PBE0": -6.2, "ωB97M-V": -6.1, "Hartree–Fock": -4.8, "MP2": -6.1, "CCSD(T)": -5.8}, {"member": "Tl", "r²SCAN": -5.0, "LDA": -5.7, "PBE0": -4.9, "ωB97M-V": -4.7, "Hartree–Fock": -3.6, "MP2": -4.7, "CCSD(T)": -4.5}, {"member": "Pb", "r²SCAN": -4.1, "LDA": -4.9, "PBE0": -4.0, "ωB97M-V": -3.8, "Hartree–Fock": -2.4, "MP2": -3.7, "CCSD(T)": -3.6}, {"member": "Bi", "r²SCAN": -3.5, "LDA": -4.4, "PBE0": -3.4, "ωB97M-V": -3.3, "Hartree–Fock": -1.7, "MP2": -3.4, "CCSD(T)": -3.1}], "agreement": {"margin": 0.5, "all methods but Hartree–Fock": {"on_each_member's_sign": {"agree": 70, "disagree": 0}, "on_each_pair's_order": {"agree": 2137, "disagree": 0, "too_close_to_tell": 278}}, "all methods": {"on_each_member's_sign": {"agree": 63, "disagree": 0, "too_close_to_tell": 7}, "on_each_pair's_order": {"agree": 2098, "disagree": 15, "too_close_to_tell": 302}}, "LDA against r²SCAN": {"on_each_member's_sign": {"agree": 70, "disagree": 0}, "on_each_pair's_order": {"agree": 2181, "disagree": 0, "too_close_to_tell": 234}, "mean_difference": -0.737, "mean_absolute_difference_as_percent_of_the_mean_size": 9.5, "mean_absolute_difference_in_changes_between_members_as_percent_of_their_mean_size": 3.4}, "PBE0 against r²SCAN": {"on_each_member's_sign": {"agree": 70, "disagree": 0}, "on_each_pair's_order": {"agree": 2192, "disagree": 0, "too_close_to_tell": 223}, "mean_difference": 0.107, "mean_absolute_difference_as_percent_of_the_mean_size": 1.4, "mean_absolute_difference_in_changes_between_members_as_percent_of_their_mean_size": 1.8}, "ωB97M-V against r²SCAN": {"on_each_member's_sign": {"agree": 70, "disagree": 0}, "on_each_pair's_order": {"agree": 2189, "disagree": 0, "too_close_to_tell": 226}, "mean_difference": 0.244, "mean_absolute_difference_as_percent_of_the_mean_size": 3.2, "mean_absolute_difference_in_changes_between_members_as_percent_of_their_mean_size": 2.4}, "MP2 against r²SCAN": {"on_each_member's_sign": {"agree": 69, "disagree": 0}, "on_each_pair's_order": {"agree": 2106, "disagree": 0, "too_close_to_tell": 240}, "mean_difference": -0.155, "mean_absolute_difference_as_percent_of_the_mean_size": 3.5, "mean_absolute_difference_in_changes_between_members_as_percent_of_their_mean_size": 7.5}, "CCSD(T) against r²SCAN": {"on_each_member's_sign": {"agree": 69, "disagree": 0}, "on_each_pair's_order": {"agree": 2119, "disagree": 0, "too_close_to_tell": 227}, "mean_difference": 0.371, "mean_absolute_difference_as_percent_of_the_mean_size": 4.8, "mean_absolute_difference_in_changes_between_members_as_percent_of_their_mean_size": 4.5}, "Hartree–Fock against r²SCAN": {"on_each_member's_sign": {"agree": 63, "disagree": 0, "too_close_to_tell": 7}, "on_each_pair's_order": {"agree": 2140, "disagree": 3, "too_close_to_tell": 272}, "mean_difference": 1.74, "mean_absolute_difference_as_percent_of_the_mean_size": 22.4, "mean_absolute_difference_in_changes_between_members_as_percent_of_their_mean_size": 9.4}}}, {"quantity": "the closest approach at 1000 eV, in Å", "methods_and_checks": [{"for": ["H", "He", "Li", "Be", "B", "C", "N", "O", "F", "Ne", "Na", "Mg", "Al", "Si", "P", "S", "Cl", "Ar", "K", "Ca", "Sc", "Ti", "V", "Cr", "Mn", "Fe", "Co", "Ni", "Cu", "Zn", "Ga", "Ge", "As", "Se", "Br", "Kr", "Rb", "Sr", "Y", "Zr", "Nb", "Mo", "Ru", "Rh", "Pd", "Ag", "Cd", "In", "Sn", "Sb", "Te", "I", "Xe", "Cs", "Ba", "La", "Lu", "Hf", "Ta", "W", "Re", "Os", "Ir", "Pt", "Au", "Hg", "Tl", "Pb", "Bi"], "about": "All-electron calculations in PySCF, spin-unrestricted, with scalar relativity (spin-free X2C), Gaussian nuclei, density fitting and no spin–orbit coupling. The basis is Dyall's uncontracted all-electron triple-zeta one, to which we added even-tempered diffuse functions, and d and f functions in its gaps. It has no counterpoise correction. Of the functionals, r²SCAN is the main one, and only ωB97M-V has a term for dispersion. At each distance r²SCAN searched the spins and the numbers of filled σ, π, δ and φ orbitals, in the like double-zeta basis, with real orbitals and the symmetry C2v. It moved one electron at a time, tried the neighbouring distances' configurations and orbitals, and tried opposite spins on the two atoms. The other methods ranked up to twelve of its configurations within 2 eV of its lowest, in that basis. Its own lowest few and each of theirs were then run in the triple-zeta basis, where each method gives its lowest. They all start from r²SCAN's orbitals, so they can miss a state that it puts higher or lacks, as where Hartree–Fock would part the two spins further, or slide into another of the same symmetry. No solution's stability was tested, so one may be a saddle point, and too high. For each free atom, up to eight within 2 eV were run in every method. A d-block atom was also run from every high-spin filling of its s and d orbitals, and of their hybrids. Under about 100 eV, Hartree–Fock then made a like search of its own for the pair, and gives the lower of its two results. MP2 and CCSD(T) weren't run on that search's states. The turning point of a head-on collision with that energy in the centre-of-mass frame, by interpolating each method's energies. MP2 and CCSD(T) freeze the inner shells of heavy pairs. Hartree–Fock has no correlation, so it's also tallied apart. Pairs of noble gases missed our check against 26 curves of 14 pairs, which were fitted to the scattering of fast beams between 1954 and 1974, and mostly come from one review (Leonas, Sov. Phys. Usp. 15, 266 (1973)). At the middles of those curves, from 0.4 to 78 eV, r²SCAN's closest approach is off by a mean 5.4% (the mark was 5%, the signed mean is +3.7% and the worst 13%), CCSD(T)'s by 5.4% and the ZBL formula's by 9.7%. In its changes between pairs, of a mean 0.61 Å, r²SCAN is off by 21% (the mark was a third), with the right sign in 219 of the 222 over 0.1 Å. Other pairs are unchecked."}, {"for": ["Tc"], "about": "All-electron calculations in PySCF, spin-unrestricted, with scalar relativity (spin-free X2C), Gaussian nuclei, density fitting and no spin–orbit coupling. The basis is Dyall's uncontracted all-electron triple-zeta one, to which we added even-tempered diffuse functions, and d and f functions in its gaps. It has no counterpoise correction. Of the functionals, r²SCAN is the main one, and only ωB97M-V has a term for dispersion. At each distance r²SCAN searched the spins and the numbers of filled σ, π, δ and φ orbitals, in the like double-zeta basis, with real orbitals and the symmetry C2v. It moved one electron at a time, tried the neighbouring distances' configurations and orbitals, and tried opposite spins on the two atoms. The other methods ranked up to twelve of its configurations within 2 eV of its lowest, in that basis. Its own lowest few and each of theirs were then run in the triple-zeta basis, where each method gives its lowest. They all start from r²SCAN's orbitals, so they can miss a state that it puts higher or lacks, as where Hartree–Fock would part the two spins further, or slide into another of the same symmetry. No solution's stability was tested, so one may be a saddle point, and too high. For each free atom, up to eight within 2 eV were run in every method. A d-block atom was also run from every high-spin filling of its s and d orbitals, and of their hybrids. Under about 100 eV, Hartree–Fock then made a like search of its own for the pair, and gives the lower of its two results. MP2 and CCSD(T) weren't run on that search's states. Since r²SCAN doesn't keep Tc's d⁵s², every method, with MP2 and CCSD(T), was also run under about 15 eV from the free atoms' Hartree–Fock orbitals, with Tc in that state and any spins opposed, and gives its lowest result. The turning point of a head-on collision with that energy in the centre-of-mass frame, by interpolating each method's energies. MP2 and CCSD(T) freeze the inner shells of heavy pairs. Hartree–Fock has no correlation, so it's also tallied apart. Pairs of noble gases missed our check against 26 curves of 14 pairs, which were fitted to the scattering of fast beams between 1954 and 1974, and mostly come from one review (Leonas, Sov. Phys. Usp. 15, 266 (1973)). At the middles of those curves, from 0.4 to 78 eV, r²SCAN's closest approach is off by a mean 5.4% (the mark was 5%, the signed mean is +3.7% and the worst 13%), CCSD(T)'s by 5.4% and the ZBL formula's by 9.7%. In its changes between pairs, of a mean 0.61 Å, r²SCAN is off by 21% (the mark was a third), with the right sign in 219 of the 222 over 0.1 Å. Other pairs are unchecked."}], "members": [{"member": "H", "r²SCAN": 0.15, "LDA": 0.15, "PBE0": 0.15, "ωB97M-V": 0.15, "Hartree–Fock": 0.15, "MP2": 0.15, "CCSD(T)": 0.15}, {"member": "He", "r²SCAN": 0.218, "LDA": 0.217, "PBE0": 0.218, "ωB97M-V": 0.218, "Hartree–Fock": 0.218, "MP2": 0.218, "CCSD(T)": 0.218}, {"member": "Li", "r²SCAN": 0.258, "LDA": 0.258, "PBE0": 0.258, "ωB97M-V": 0.258, "Hartree–Fock": 0.259, "MP2": 0.258, "CCSD(T)": 0.258}, {"member": "Be", "r²SCAN": 0.288, "LDA": 0.287, "PBE0": 0.288, "ωB97M-V": 0.288, "Hartree–Fock": 0.288, "MP2": 0.288, "CCSD(T)": 0.288}, {"member": "B", "r²SCAN": 0.311, "LDA": 0.311, "PBE0": 0.311, "ωB97M-V": 0.311, "Hartree–Fock": 0.312, "MP2": 0.311, "CCSD(T)": 0.311}, {"member": "C", "r²SCAN": 0.333, "LDA": 0.332, "PBE0": 0.333, "ωB97M-V": 0.333, "Hartree–Fock": 0.333, "MP2": 0.333, "CCSD(T)": 0.333}, {"member": "N", "r²SCAN": 0.353, "LDA": 0.352, "PBE0": 0.353, "ωB97M-V": 0.353, "Hartree–Fock": 0.354, "MP2": 0.353, "CCSD(T)": 0.353}, {"member": "O", "r²SCAN": 0.372, "LDA": 0.371, "PBE0": 0.372, "ωB97M-V": 0.372, "Hartree–Fock": 0.373, "MP2": 0.372, "CCSD(T)": 0.372}, {"member": "F", "r²SCAN": 0.39, "LDA": 0.389, "PBE0": 0.39, "ωB97M-V": 0.39, "Hartree–Fock": 0.39, "MP2": 0.39, "CCSD(T)": 0.39}, {"member": "Ne", "r²SCAN": 0.403, "LDA": 0.402, "PBE0": 0.403, "ωB97M-V": 0.403, "Hartree–Fock": 0.404, "MP2": 0.403, "CCSD(T)": 0.403}, {"member": "Na", "r²SCAN": 0.414, "LDA": 0.413, "PBE0": 0.413, "ωB97M-V": 0.414, "Hartree–Fock": 0.414, "MP2": 0.413, "CCSD(T)": 0.414}, {"member": "Mg", "r²SCAN": 0.424, "LDA": 0.423, "PBE0": 0.424, "ωB97M-V": 0.424, "Hartree–Fock": 0.425, "MP2": 0.424, "CCSD(T)": 0.424}, {"member": "Al", "r²SCAN": 0.435, "LDA": 0.434, "PBE0": 0.435, "ωB97M-V": 0.435, "Hartree–Fock": 0.436, "MP2": 0.435, "CCSD(T)": 0.435}, {"member": "Si", "r²SCAN": 0.446, "LDA": 0.445, "PBE0": 0.446, "ωB97M-V": 0.446, "Hartree–Fock": 0.447, "MP2": 0.446, "CCSD(T)": 0.446}, {"member": "P", "r²SCAN": 0.457, "LDA": 0.456, "PBE0": 0.457, "ωB97M-V": 0.457, "Hartree–Fock": 0.459, "MP2": 0.457, "CCSD(T)": 0.457}, {"member": "S", "r²SCAN": 0.466, "LDA": 0.464, "PBE0": 0.465, "ωB97M-V": 0.466, "Hartree–Fock": 0.467, "MP2": 0.466, "CCSD(T)": 0.466}, {"member": "Cl", "r²SCAN": 0.473, "LDA": 0.471, "PBE0": 0.473, "ωB97M-V": 0.473, "Hartree–Fock": 0.474, "MP2": 0.473, "CCSD(T)": 0.473}, {"member": "Ar", "r²SCAN": 0.48, "LDA": 0.479, "PBE0": 0.48, "ωB97M-V": 0.481, "Hartree–Fock": 0.482, "MP2": 0.48, "CCSD(T)": 0.481}, {"member": "K", "r²SCAN": 0.487, "LDA": 0.486, "PBE0": 0.487, "ωB97M-V": 0.487, "Hartree–Fock": 0.488, "MP2": 0.487, "CCSD(T)": 0.487}, {"member": "Ca", "r²SCAN": 0.494, "LDA": 0.492, "PBE0": 0.494, "ωB97M-V": 0.494, "Hartree–Fock": 0.495, "MP2": 0.494, "CCSD(T)": 0.494}, {"member": "Sc", "r²SCAN": 0.499, "LDA": 0.498, "PBE0": 0.499, "ωB97M-V": 0.5, "Hartree–Fock": 0.501, "MP2": 0.5, "CCSD(T)": 0.5}, {"member": "Ti", "r²SCAN": 0.504, "LDA": 0.503, "PBE0": 0.504, "ωB97M-V": 0.504, "Hartree–Fock": 0.505, "MP2": 0.504, "CCSD(T)": 0.505}, {"member": "V", "r²SCAN": 0.507, "LDA": 0.506, "PBE0": 0.507, "ωB97M-V": 0.507, "Hartree–Fock": 0.508, "MP2": 0.507, "CCSD(T)": 0.507}, {"member": "Cr", "r²SCAN": 0.509, "LDA": 0.508, "PBE0": 0.509, "ωB97M-V": 0.509, "Hartree–Fock": 0.51, "MP2": 0.509, "CCSD(T)": 0.509}, {"member": "Mn", "r²SCAN": 0.51, "LDA": 0.509, "PBE0": 0.51, "ωB97M-V": 0.51, "Hartree–Fock": 0.511, "MP2": 0.51, "CCSD(T)": 0.51}, {"member": "Fe", "r²SCAN": 0.512, "LDA": 0.511, "PBE0": 0.512, "ωB97M-V": 0.512, "Hartree–Fock": 0.513, "MP2": 0.512, "CCSD(T)": 0.512}, {"member": "Co", "r²SCAN": 0.515, "LDA": 0.514, "PBE0": 0.515, "ωB97M-V": 0.515, "Hartree–Fock": 0.515, "MP2": 0.515, "CCSD(T)": 0.515}, {"member": "Ni", "r²SCAN": 0.518, "LDA": 0.518, "PBE0": 0.518, "ωB97M-V": 0.519, "Hartree–Fock": 0.519, "MP2": 0.519, "CCSD(T)": 0.518}, {"member": "Cu", "r²SCAN": 0.523, "LDA": 0.522, "PBE0": 0.523, "ωB97M-V": 0.523, "Hartree–Fock": 0.523, "MP2": 0.523, "CCSD(T)": 0.523}, {"member": "Zn", "r²SCAN": 0.527, "LDA": 0.527, "PBE0": 0.527, "ωB97M-V": 0.528, "Hartree–Fock": 0.528, "MP2": 0.528, "CCSD(T)": 0.528}, {"member": "Ga", "r²SCAN": 0.532, "LDA": 0.531, "PBE0": 0.532, "ωB97M-V": 0.532, "Hartree–Fock": 0.533, "MP2": 0.532, "CCSD(T)": 0.532}, {"member": "Ge", "r²SCAN": 0.538, "LDA": 0.537, "PBE0": 0.538, "ωB97M-V": 0.538, "Hartree–Fock": 0.538}, {"member": "As", "r²SCAN": 0.544, "LDA": 0.543, "PBE0": 0.544, "ωB97M-V": 0.544, "Hartree–Fock": 0.545, "MP2": 0.545, "CCSD(T)": 0.545}, {"member": "Se", "r²SCAN": 0.552, "LDA": 0.551, "PBE0": 0.552, "ωB97M-V": 0.552, "Hartree–Fock": 0.553, "MP2": 0.552, "CCSD(T)": 0.552}, {"member": "Br", "r²SCAN": 0.56, "LDA": 0.559, "PBE0": 0.56, "ωB97M-V": 0.561, "Hartree–Fock": 0.562, "MP2": 0.56, "CCSD(T)": 0.561}, {"member": "Kr", "r²SCAN": 0.569, "LDA": 0.567, "PBE0": 0.569, "ωB97M-V": 0.569, "Hartree–Fock": 0.57, "MP2": 0.569, "CCSD(T)": 0.569}, {"member": "Rb", "r²SCAN": 0.574, "LDA": 0.573, "PBE0": 0.574, "ωB97M-V": 0.574, "Hartree–Fock": 0.576, "MP2": 0.574, "CCSD(T)": 0.574}, {"member": "Sr", "r²SCAN": 0.578, "LDA": 0.577, "PBE0": 0.578, "ωB97M-V": 0.579, "Hartree–Fock": 0.58, "MP2": 0.578, "CCSD(T)": 0.579}, {"member": "Y", "r²SCAN": 0.582, "LDA": 0.581, "PBE0": 0.582, "ωB97M-V": 0.582, "Hartree–Fock": 0.584, "MP2": 0.582, "CCSD(T)": 0.582}, {"member": "Zr", "r²SCAN": 0.586, "LDA": 0.584, "PBE0": 0.586, "ωB97M-V": 0.586, "Hartree–Fock": 0.587, "MP2": 0.586, "CCSD(T)": 0.586}, {"member": "Nb", "r²SCAN": 0.59, "LDA": 0.588, "PBE0": 0.59, "ωB97M-V": 0.59, "Hartree–Fock": 0.591, "MP2": 0.59, "CCSD(T)": 0.59}, {"member": "Mo", "r²SCAN": 0.593, "LDA": 0.592, "PBE0": 0.593, "ωB97M-V": 0.593, "Hartree–Fock": 0.595, "MP2": 0.593, "CCSD(T)": 0.594}, {"member": "Tc", "r²SCAN": 0.596, "LDA": 0.594, "PBE0": 0.596, "ωB97M-V": 0.596, "Hartree–Fock": 0.597, "MP2": 0.596, "CCSD(T)": 0.596}, {"member": "Ru", "r²SCAN": 0.598, "LDA": 0.596, "PBE0": 0.597, "ωB97M-V": 0.598, "Hartree–Fock": 0.599, "MP2": 0.598, "CCSD(T)": 0.598}, {"member": "Rh", "r²SCAN": 0.599, "LDA": 0.598, "PBE0": 0.599, "ωB97M-V": 0.6, "Hartree–Fock": 0.601, "MP2": 0.6, "CCSD(T)": 0.6}, {"member": "Pd", "r²SCAN": 0.602, "LDA": 0.6, "PBE0": 0.602, "ωB97M-V": 0.602, "Hartree–Fock": 0.603, "MP2": 0.602, "CCSD(T)": 0.602}, {"member": "Ag", "r²SCAN": 0.604, "LDA": 0.603, "PBE0": 0.604, "ωB97M-V": 0.604, "Hartree–Fock": 0.605, "MP2": 0.604, "CCSD(T)": 0.605}, {"member": "Cd", "r²SCAN": 0.607, "LDA": 0.606, "PBE0": 0.607, "ωB97M-V": 0.607, "Hartree–Fock": 0.608, "MP2": 0.607, "CCSD(T)": 0.607}, {"member": "In", "r²SCAN": 0.609, "LDA": 0.608, "PBE0": 0.609, "ωB97M-V": 0.609, "Hartree–Fock": 0.61, "MP2": 0.61, "CCSD(T)": 0.61}, {"member": "Sn", "r²SCAN": 0.612, "LDA": 0.61, "PBE0": 0.612, "ωB97M-V": 0.612, "Hartree–Fock": 0.613}, {"member": "Sb", "r²SCAN": 0.614, "LDA": 0.613, "PBE0": 0.614, "ωB97M-V": 0.615, "Hartree–Fock": 0.616}, {"member": "Te", "r²SCAN": 0.616, "LDA": 0.615, "PBE0": 0.616, "ωB97M-V": 0.617, "Hartree–Fock": 0.618, "MP2": 0.617, "CCSD(T)": 0.617}, {"member": "I", "r²SCAN": 0.619, "LDA": 0.617, "PBE0": 0.619, "ωB97M-V": 0.619, "Hartree–Fock": 0.621, "MP2": 0.62, "CCSD(T)": 0.62}, {"member": "Xe", "r²SCAN": 0.62, "LDA": 0.619, "PBE0": 0.62, "ωB97M-V": 0.621, "Hartree–Fock": 0.623, "MP2": 0.621, "CCSD(T)": 0.621}, {"member": "Cs", "r²SCAN": 0.62, "LDA": 0.619, "PBE0": 0.62, "ωB97M-V": 0.621, "Hartree–Fock": 0.623, "MP2": 0.621, "CCSD(T)": 0.621}, {"member": "Ba", "r²SCAN": 0.62, "LDA": 0.618, "PBE0": 0.62, "ωB97M-V": 0.62, "Hartree–Fock": 0.622, "MP2": 0.621, "CCSD(T)": 0.621}, {"member": "La", "r²SCAN": 0.619, "LDA": 0.617, "PBE0": 0.619, "ωB97M-V": 0.619, "Hartree–Fock": 0.621, "MP2": 0.62, "CCSD(T)": 0.62}, {"member": "Lu", "r²SCAN": 0.624, "LDA": 0.623, "PBE0": 0.624, "ωB97M-V": 0.625, "Hartree–Fock": 0.625}, {"member": "Hf", "r²SCAN": 0.627, "LDA": 0.626, "PBE0": 0.627, "ωB97M-V": 0.628, "Hartree–Fock": 0.629}, {"member": "Ta", "r²SCAN": 0.631, "LDA": 0.629, "PBE0": 0.631, "ωB97M-V": 0.631, "Hartree–Fock": 0.632, "MP2": 0.63, "CCSD(T)": 0.631}, {"member": "W", "r²SCAN": 0.634, "LDA": 0.633, "PBE0": 0.634, "ωB97M-V": 0.634, "Hartree–Fock": 0.635, "MP2": 0.633, "CCSD(T)": 0.634}, {"member": "Re", "r²SCAN": 0.637, "LDA": 0.636, "PBE0": 0.637, "ωB97M-V": 0.637, "Hartree–Fock": 0.638}, {"member": "Os", "r²SCAN": 0.64, "LDA": 0.639, "PBE0": 0.64, "ωB97M-V": 0.64, "Hartree–Fock": 0.641}, {"member": "Ir", "r²SCAN": 0.643, "LDA": 0.642, "PBE0": 0.643, "ωB97M-V": 0.643, "Hartree–Fock": 0.644}, {"member": "Pt", "r²SCAN": 0.646, "LDA": 0.645, "PBE0": 0.646, "ωB97M-V": 0.646, "Hartree–Fock": 0.647}, {"member": "Au", "r²SCAN": 0.649, "LDA": 0.648, "PBE0": 0.649, "ωB97M-V": 0.65, "Hartree–Fock": 0.65}, {"member": "Hg", "r²SCAN": 0.653, "LDA": 0.652, "PBE0": 0.653, "ωB97M-V": 0.653, "Hartree–Fock": 0.654}, {"member": "Tl", "r²SCAN": 0.656, "LDA": 0.655, "PBE0": 0.656, "ωB97M-V": 0.656, "Hartree–Fock": 0.657}, {"member": "Pb", "r²SCAN": 0.659, "LDA": 0.657, "PBE0": 0.659, "ωB97M-V": 0.659, "Hartree–Fock": 0.66}, {"member": "Bi", "r²SCAN": 0.662, "LDA": 0.661, "PBE0": 0.662, "ωB97M-V": 0.662, "Hartree–Fock": 0.664, "MP2": 0.662, "CCSD(T)": 0.663}], "agreement": {"margin": 0.005, "all methods but Hartree–Fock": {"on_each_member's_sign": {"agree": 70, "disagree": 0}, "on_each_pair's_order": {"agree": 2337, "disagree": 0, "too_close_to_tell": 78}}, "all methods": {"on_each_member's_sign": {"agree": 70, "disagree": 0}, "on_each_pair's_order": {"agree": 2335, "disagree": 0, "too_close_to_tell": 80}}, "LDA against r²SCAN": {"on_each_member's_sign": {"agree": 70, "disagree": 0}, "on_each_pair's_order": {"agree": 2338, "disagree": 0, "too_close_to_tell": 77}, "mean_difference": -0.00114, "mean_absolute_difference_as_percent_of_the_mean_size": 0.2, "mean_absolute_difference_in_changes_between_members_as_percent_of_their_mean_size": 0.4}, "PBE0 against r²SCAN": {"on_each_member's_sign": {"agree": 70, "disagree": 0}, "on_each_pair's_order": {"agree": 2340, "disagree": 0, "too_close_to_tell": 75}, "mean_difference": -4.29e-05, "mean_absolute_difference_as_percent_of_the_mean_size": 0.0, "mean_absolute_difference_in_changes_between_members_as_percent_of_their_mean_size": 0.1}, "ωB97M-V against r²SCAN": {"on_each_member's_sign": {"agree": 70, "disagree": 0}, "on_each_pair's_order": {"agree": 2339, "disagree": 0, "too_close_to_tell": 76}, "mean_difference": 0.0002, "mean_absolute_difference_as_percent_of_the_mean_size": 0.0, "mean_absolute_difference_in_changes_between_members_as_percent_of_their_mean_size": 0.3}, "MP2 against r²SCAN": {"on_each_member's_sign": {"agree": 57, "disagree": 0}, "on_each_pair's_order": {"agree": 1545, "disagree": 0, "too_close_to_tell": 51}, "mean_difference": 0.000158, "mean_absolute_difference_as_percent_of_the_mean_size": 0.1, "mean_absolute_difference_in_changes_between_members_as_percent_of_their_mean_size": 0.4}, "CCSD(T) against r²SCAN": {"on_each_member's_sign": {"agree": 57, "disagree": 0}, "on_each_pair's_order": {"agree": 1544, "disagree": 0, "too_close_to_tell": 52}, "mean_difference": 0.000316, "mean_absolute_difference_as_percent_of_the_mean_size": 0.1, "mean_absolute_difference_in_changes_between_members_as_percent_of_their_mean_size": 0.4}, "Hartree–Fock against r²SCAN": {"on_each_member's_sign": {"agree": 70, "disagree": 0}, "on_each_pair's_order": {"agree": 2338, "disagree": 0, "too_close_to_tell": 77}, "mean_difference": 0.00116, "mean_absolute_difference_as_percent_of_the_mean_size": 0.2, "mean_absolute_difference_in_changes_between_members_as_percent_of_their_mean_size": 0.5}}}]}